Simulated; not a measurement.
{"formula": "LaSi2", "space_group": "I4_1/amd", "property": "plasma frequency and Fermi velocity", "method": {"name": "r²SCAN", "program": "The DFT code and BoltzTraP2 26.3.1", "known_error": "In our tests on 28 metals, its plasma frequencies missed the measured ones by 13% in the median and were mostly too high, most of all in the magnets Fe and FeSn, at 1.7 and 2.6 times the measured."}, "notes": ["BoltzTraP2 interpolated the bands from 387 irreducible k-points. The sums over the Fermi surface are at 300 K, without spin–orbit coupling. The plasma frequency is Drude's, unscreened. All electrons are taken to have one mean free path λ, which isn't calculated. Correlations that make electrons heavier are left out."], "caution": "The crystal's structure or ground state is in some doubt; see the notes after the results.", "structure": {"origin_choice": 2, "cell": {"a": 4.381, "c": 13.666}, "sites": [["La", "4a", 0, 0.75, 0.125], ["Si", "8e", 0, 0.25, 0.2897]], "relaxed_in": "r²SCAN", "starting_structure": "a calculated one from the Materials Project"}, "values": {"plasma_frequency_eV": 4.86, "rms_fermi_velocity_1e5_m_per_s": 6.68, "resistivity_times_mean_free_path_1e-16_ohm_m2": 15.0, "lowest_plasma_frequency_eV": 4.56, "highest_plasma_frequency_eV": 5.01, "resistivity_times_mean_free_path_along_best_axis_1e-16_ohm_m2": 14.1, "resistivity_times_mean_free_path_along_worst_axis_1e-16_ohm_m2": 17.1}, "ground_state": {"method": "r²SCAN", "program": "dft", "energy_above_hull_meV_per_atom": 0, "magnetic_order": "none"}, "notes_on_the_results": {"notes": ["The plasma frequency is 5.01 eV in the ab plane and 4.56 along c, with a root mean square of 4.86.", "The resistivity times λ is 14.1 × 10⁻¹⁶ Ω m² in the ab plane and 17.1 along c, with a harmonic mean of 15.0.", "The remaining notes are on the crystal's structure and ground state.", "Learned potentials relaxed some other structures of this formula and put them higher, and DFT didn't calculate them, so one may still be lower."]}, "run_times": {"this_property": ["r²SCAN single point with band energies, 2 runs (6 atoms, 400 k-points): 5 s (bands at 65 k-points) and 12 s (bands at 161 k-points) on 4 vCPUs.", "r²SCAN single point with band energies, 3 runs (6 atoms, 400 k-points): from 7 s (bands at 320 k-points) to 8 s (bands at 387 k-points) on 16 vCPUs (AMD EPYC), summing to 22 s.", "BoltzTraP2, band interpolation and Boltzmann transport, 3 runs (6 atoms, 4 bands): from 6 s (65 irreducible k-points) to 6 s (387 irreducible k-points) on 4 vCPUs (AMD EPYC), summing to 18 s.", "Together these used 8.2 vCPU-minutes."]}}